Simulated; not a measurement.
{"formula": "Li2V2(PO4)3", "space_group": "P2_1/c", "property": "Bader charges", "method": {"name": "r²SCAN+U (U = 1 eV on V), with Bader's analysis of the density", "program": "our DFT code", "known_error": "In our tests on over 100 crystals, our DFT code's and VASP's mean charges of an element differed by 0.01 e in the median, and by about 0.3 e at most, in perchlorates, where our DFT code's match a calculation with all the electrons."}, "notes": ["Sites are numbered by element in the order of the structure's list, and are given only where an element's atoms differ by 0.05 e or more.", "A Bader charge is not an oxidation state: in a salt it's usually smaller, and in an alloy it also counts how the atoms share the space.", "Our own script averages the atoms' charges, and gives any maximum of the density on a bond between two like atoms of a non-metal or metalloid to those atoms.", "The remaining notes are on the crystal's structure and ground state.", "In our tests on oxides, the gap in r²SCAN with a U missed measured ones by 0.5 eV on average, and was about as often too wide as too narrow.", "r²SCAN+U can choose the wrong magnetic order, or give one to a crystal that really has none."], "caution": "The crystal's structure or ground state is in some doubt; see the notes after the results.", "structure": {"cell": {"a": 8.539, "b": 8.655, "c": 14.607, "beta": 125.42}, "sites": [["Li", "4e", 0.0312, 0.2187, 0.319], ["Li", "4e", 0.4048, 0.2263, 0.1875], ["V", "4e", 0.1436, 0.5345, 0.3891], ["V", "4e", 0.3685, 0.534, 0.1145], ["P", "4e", 0.0404, 0.1059, 0.6474], ["P", "4e", 0.2496, 0.6035, 0.6457], ["P", "4e", 0.4622, 0.2483, 1.0005], ["O", "4e", 0.0059, 0.2323, 0.1766], ["O", "4e", 0.0654, 0.5125, 0.2356], ["O", "4e", 0.0815, 0.5998, 0.6567], ["O", "4e", 0.1287, 0.5488, 0.9656], ["O", "4e", 0.1747, 0.5597, 0.5238], ["O", "4e", 0.2272, 0.1088, 0.6552], ["O", "4e", 0.2675, 0.1635, 0.9205], ["O", "4e", 0.3344, 0.735, 0.1737], ["O", "4e", 0.3748, 0.6301, 0.4372], ["O", "4e", 0.401, 0.0176, 0.2229], ["O", "4e", 0.4493, 0.1703, 0.5882], ["O", "4e", 0.4854, 0.1417, 0.4287]], "relaxed_in": "r²SCAN+U (U = 1 eV on V)", "starting_structure": "a calculated one from the Materials Project"}, "values": {"mean_charges_e": {"Li": 0.91, "V": 2.21, "P": 3.91, "O": -1.5}, "charges_of_unlike_sites_e": {"V1": 2.32, "V2": 2.1, "O1": -1.51, "O2": -1.48, "O3": -1.51, "O4": -1.51, "O5": -1.41, "O6": -1.53, "O7": -1.47, "O8": -1.55, "O9": -1.43, "O10": -1.53, "O11": -1.53, "O12": -1.49}, "mean_basin_volumes_Å3": {"Li": 3.2, "V": 7.4, "P": 2.8, "O": 15.8}}, "ground_state": {"method": "r²SCAN+U", "program": "our DFT code", "energy_above_hull_meV_per_atom": 13, "magnetic_order": "ferromagnetic", "kind_of_order_is_decided_in_this_method": false}, "notes_on_the_results": {"notes": ["The remaining notes are on the crystal's structure and ground state.", "The magnetic order is undecided, since the lowest states are too close to rank with confidence."]}, "run_times": {"this_property": ["Our DFT code, r²SCAN+U single point with Bader charges (76 atoms, 64 k-points, spin-polarised): 4.7 min on 16 vCPUs (AMD EPYC)."]}}